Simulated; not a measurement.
{"formula": "MgTi2Ta", "space_group": "P4/mmm", "property": "Bader charges", "method": {"name": "r²SCAN, with Bader's analysis of the density", "program": "our DFT code", "known_error": "In our tests on over 100 crystals, our DFT code's and VASP's mean charges of an element differed by 0.01 e in the median, and by about 0.3 e at most, in perchlorates, where our DFT code's match a calculation with all the electrons."}, "notes": ["A Bader charge is not an oxidation state: in a salt it's usually smaller, and in an alloy it also counts how the atoms share the space.", "Our own script averages the atoms' charges, and gives any maximum of the density on a bond between two like atoms of a non-metal or metalloid to those atoms.", "Electrons between the atoms, as in an electride, count as an atom's unless the density has a maximum there.", "The values leave out spin–orbit coupling."], "caution": "Some of these results are doubtful; see the notes after them.", "structure": {"cell": {"a": 3.294, "c": 6.902}, "sites": [["Mg", "1a", 0, 0, 0], ["Ti", "2h", 0.5, 0.5, 0.2785], ["Ta", "1b", 0, 0, 0.5]], "relaxed_in": "r²SCAN", "starting_structure": "a calculated one from the Alexandria database"}, "values": {"mean_charges_e": {"Mg": null, "Ti": 0.42, "Ta": -1.68}, "mean_basin_volumes_Å3": {"Mg": 9.9, "Ti": 17.0, "Ta": 28.9}, "electrons_outside_the_atoms_per_formula_unit": null}, "ground_state": {"method": "r²SCAN", "program": "our DFT code", "energy_above_hull_meV_per_atom": 116, "magnetic_order": "antiferromagnetic"}, "notes_on_the_results": {"notes": ["The density has maxima away from the nuclei, whose 0.24 electrons per formula unit belong to no atom.", "Some are so faint that a small change of the density could remove them. Mg has +1.08 e with them and about +0.84 without, so its charge is not settled.", "The basins leave out 3% of the cell, where the density is under 0.001 electrons per bohr³ or belongs to no atom.", "The remaining notes are on the crystal's structure and ground state.", "Started from a learned potential's guess instead, DFT relaxes the crystal into another form, with space group P4/mmm and 18.71 Å³ per atom, which is 11 meV per atom lower, and which the energy above the hull doesn't count.", "DFT often gives a metal weak moments that the real one lacks, so this one's may not be real."]}, "run_times": {"this_property": ["Our DFT code, r²SCAN single point with Bader charges (8 atoms, 1,372 k-points, spin-polarised): 21 s on 16 vCPUs (AMD EPYC)."]}}